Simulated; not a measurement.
{"formula": "Ti2MnGe2", "space_group": "P4/mbm", "property": "electric field gradients and quadrupole couplings", "method": {"name": "r²SCAN", "program": "dft", "known_error": "In our tests on 74 crystals, none a known magnet or with a U, 83 quadrupole couplings lay typically 10% from the measured ones, but small ones can be far off, and in four salts with nearly degenerate d orbitals Fe's Mössbauer splittings were mostly 1.6 to 3 times too large."}, "notes": ["The gradients are for atoms at rest. Vzz is the tensor's principal value of largest size. A coupling is the size of eQVzz/h, for the isotope's tabulated quadrupole moment Q (Stone, IAEA, INDC(NDS)-0833, 2021).", "The gradients are those of the magnetic state, whose order, uneven filling of the orbitals or slight distortion can give a site a gradient or an asymmetry that the structure's symmetry forbids. Where it makes a site's atoms differ, the largest is given. An NQR line leaves out the hyperfine field of that order, which would split it.", "The remaining notes are on the crystal's structure and ground state.", "r²SCAN can give a metal moments that are too large, or that the real one lacks, and can choose the wrong order."], "caution": "Some of these results are doubtful; see the notes after them.", "values": {"sites": {"Ti": {"Vzz_1e21_V_per_m2": -0.92, "asymmetry": 0.72, "isotope": "49Ti", "quadrupole_coupling_size_MHz": 5.52, "highest_NQR_line_MHz": 1.12}, "Mn": {"Vzz_1e21_V_per_m2": -0.32, "asymmetry": 0.0, "Vzz_axis": "along c", "isotope": "55Mn", "quadrupole_coupling_size_MHz": 2.57, "highest_NQR_line_MHz": 0.772}, "Ge": {"Vzz_1e21_V_per_m2": 6.67, "asymmetry": 0.73, "isotope": "73Ge", "quadrupole_coupling_size_MHz": 31.6, "highest_NQR_line_MHz": 5.04}}}, "structure": {"cell": {"a": 6.53, "c": 3.656}, "sites": [["Ti", "4g", 0.1698, 0.6698, 0], ["Mn", "2b", 0, 0, 0.5], ["Ge", "4h", 0.3654, 0.8654, 0.5]], "relaxed_in": "r²SCAN", "starting_structure": "a calculated one from the Alexandria database"}, "ground_state": {"method": "r²SCAN", "program": "dft", "energy_above_hull_meV_per_atom": 54, "magnetic_order": "ferromagnetic"}, "notes_on_the_results": {"notes": ["By Löwdin's projections, Mn's d orbitals hold 5.67 electrons, and dxy + dx²−y² − (dxz + dyz)/2 − dz² is −0.03, with z along the axis of Vzz. These counts move charge from anions to cations, so they compare only between sites with like neighbours, and to about 0.03 electron. A positive imbalance makes Vzz more positive, but uneven p orbitals, which aren't counted, often outweigh it.", "At Ti and Ge, a coarser mesh of k-points may change the gradient by up to a quarter, or by 0.04 × 10²¹ V/m² where it is small."]}, "run_times": {"this_property": ["r²SCAN single point with electric field gradients, 2 runs (10 atoms, spin-polarised): 42 s (1,176 k-points) and 75 s (2,430 k-points) on 16 vCPUs (AMD EPYC).", "r²SCAN single point (10 atoms, 576 k-points, spin-polarised): 22 s on 16 vCPUs (AMD EPYC).", "Together these used 37 vCPU-minutes."]}}